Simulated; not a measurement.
{"formula": "LaCuF6", "space_group": "R-3", "property": "electronic permittivity and Born charges", "method": {"name": "HSE06 perturbation theory, with the ions held, on the structure from r²SCAN, in its magnetic order", "program": "dft", "known_error": "In our tests of HSE06 on 15 magnetic insulators, beside four in which it gave no value or didn't finish, the electronic permittivity was typically 6% from the measured one, and no crystal's mean error was much over 10%, except in two compounds of Eu, whose values were 20 and 51% too high."}, "notes": ["The indices and the reflectance, at normal incidence, hold well below the gap and above the vibrations, and the polarisability is by Clausius and Mossotti's relation. A single permittivity is a mean over directions, and the single index and the reflectance follow from the mean electronic permittivity. The principal indices are listed lowest first, and the birefringence is their spread.", "Tensors have x along a and y in the plane of a and b, and a Born tensor is that of the atom at its site's listed position, with a row for each direction of the field.", "The structure's stability wasn't tested in HSE06.", "The remaining notes are on the crystal's structure and ground state.", "r²SCAN can choose the wrong magnetic order, or give one to a crystal that really has none."], "caution": "The crystal's structure or ground state is in some doubt; see the notes after the results.", "values": {"electronic_permittivity": 2.68, "refractive_index": 1.64, "principal_refractive_indices": [1.622, 1.622, 1.666], "birefringence": 0.044, "reflectance_below_the_gap": 0.058, "electronic_polarisability_Å3_per_formula_unit": 9.89, "electronic_permittivity_tensor": [[2.63, 0, 0], [0, 2.63, 0], [0, 0, 2.78]], "born_charges_e": [{"site": "La", "mean": 4.33, "tensor": [[4.21, -0.57, 0], [0.57, 4.21, 0], [0, 0, 4.58]]}, {"site": "Cu", "mean": 2.78, "tensor": [[2.68, 0.31, 0], [-0.31, 2.68, 0], [0, 0, 2.98]]}, {"site": "F", "mean": -1.19, "tensor": [[-0.7, 0.09, 0.13], [0, -1.59, -0.84], [0.01, -0.85, -1.26]]}]}, "structure": {"cell": {"a": 5.213, "c": 14.712}, "sites": [["La", "3a", 0, 0, 0], ["Cu", "3b", 0, 0, 0.5], ["F", "18f", -0.021, 0.2811, 0.5752]], "relaxed_in": "r²SCAN", "starting_structure": "a calculated one from the Alexandria database"}, "ground_state": {"method": "r²SCAN", "program": "dft", "energy_above_hull_meV_per_atom": 79, "magnetic_order": "antiferromagnetic"}, "notes_on_the_results": {"notes": ["The remaining notes are on the crystal's structure and ground state.", "Without a U, the gap in r²SCAN of a compound with moments on an open d shell can be several times too narrow."]}, "run_times": {"this_property": ["HSE06 single point (16 atoms, 25 k-points, spin-polarised): 34 s on 16 vCPUs (Intel Xeon).", "HSE06 DFPT permittivity and Born charges with their ground state (16 atoms, 25 k-points, further k-points of its own for the field's response, spin-polarised): 1.7 min on 32 vCPUs (Intel Xeon).", "Together these used 63 vCPU-minutes."]}}